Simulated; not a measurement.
{"formula": "Ge3N4", "space_group": "P31c", "property": "point defect", "of": {"defect": "O on N's site", "site": ["N", "6c", 0.0032, 0.6835, 0.0428]}, "method": {"name": "r²SCAN supercell at one k-point, searched from several starting structures in PBEsol, corrected for its size, and set against HSE06's band edges", "program": "VASP 6.6.1, with our DFT code for the band edges and the permittivity, and pydefect 0.10.1 for the correction", "known_error": "Twenty donors' levels were 0.15 eV from measured ones on average, but the seven deeper than 0.1 eV were 0.4 off and the worst 1.4; formation energies were 0.5 eV off for Schottky and Frenkel pairs, nearly all in halides, and a like calculation of neutral oxygen vacancies was 0.8 eV off."}, "notes": ["The remaining notes are on the crystal's structure and ground state.", "The gap in r²SCAN is typically 20 to 30% too narrow, by our tests."], "caution": "Some of these results are doubtful; see the notes after them.", "structure": {"cell": {"a": 8.215, "c": 5.94}, "sites": [["Ge", "6c", 0.0823, 0.5115, 0], ["Ge", "6c", 0.0859, 0.8326, 0.2963], ["N", "2a", 0, 0, 0.2972], ["N", "2b", "1/3", "2/3", 0.9391], ["N", "6c", 0.0032, 0.6835, 0.0428], ["N", "6c", 0.0447, 0.3884, 0.2722]], "relaxed_in": "r²SCAN", "starting_structure": "a calculated one from the Materials Project"}, "values": {"host_band_gap_eV": 3.8, "stable_charges": [1, -1], "transition_levels": [{"charges": "+1/-1", "above_valence_band_eV": 3.16, "below_conduction_band_eV": 0.64}], "formation_energy_with_fermi_level_at_valence_band_top_eV": {"+1": -1.29, "-1": 5.03, "-2": 9.29}, "formation_energy_with_fermi_level_in_mid_gap_eV": 0.61, "growth_for_these_energies": {"chemical_potentials_from_elements_at_0_K_eV": {"O": -2.73, "N": -0.29}, "in_equilibrium_with": ["elemental Ge", "solid GeO₂ from the Materials Project"]}}, "ground_state": {"method": "r²SCAN", "program": "our DFT code", "energy_above_hull_meV_per_atom": 0, "magnetic_order": "none"}, "notes_on_the_results": {"notes": ["Charges from +1 to −3 were calculated, in a supercell of 84 atoms whose images lie 10.1 Å apart. There, at one mean-value k-point, away from Γ, VASP relaxed 22 defect structures with PBEsol, and then, with r²SCAN, the best at each charge that the defect held. A relaxation stops, often at its first step in the second functional, once it is predicted to gain under 4 meV more in the first or 8 meV in the second, and that gain is counted. One that runs out of steps may have up to 50 meV left. The size correction (after Kumagai and Oba) uses a static permittivity of 9.1 to 9.2 by axis. Of three sites it is on the one that is lowest at a charge of +1, by 0.03 and 0.09 eV in PBEsol. Its other charges were started only there, and on another site its levels may differ. Of the four sites that N has, only three were calculated.", "Aligned by the mean electrostatic potential, HSE06's valence-band top lies 0.63 eV below r²SCAN's, and its conduction-band bottom 0.32 eV above r²SCAN's, whose gap is 2.84 eV with the supercell's settings. Unless it is said below, a deep level stays put while those edges move, so its depth changes by that edge's shift.", "The level (+1/−1) takes more than one electron at once (negative U), and there the charge 0 lies 0.30 eV higher with its electron self-trapped (and its self-interaction taken out).", "At a charge of +1, it has 3 Ge at 1.89 to 1.93 Å, where N had 3 Ge at 1.84 Å. At a charge of −1, it has 2 Ge at 1.78 to 1.84 Å, where N had 3 Ge at 1.84 Å (of which 1 Ge is now 2.85 Å away), and lies 1.3 Å off the site.", "By these energies the crystal can't form from N₂ at 1000 K and 1 bar (−1.03 eV for N), so the growth that needs the least of that gas is taken, whether or not it is the best.", "The following capture's numbers are only for information, and aren't settled, since one of its two states is never stable. At a charge of 0 the defect can capture a hole from the valence-band top, which frees 3.45 eV. The atoms then move, by 3.4 amu^½ Å in mass-weighted distance, and give 1.48 eV to phonons, so the emission peaks at 1.97 eV. Of that relaxation, 0.19 eV is the correction for the cell's size, mostly for the ions' polarisation beyond it. The motion and its forces are only those within the cell. By the forces that set off that motion, the phonons' mean energy is 60 meV, and so the Huang–Rhys factor is 25. That makes the band 0.70 eV wide at half its height in the cold, and 0.77 eV at 300 K. The two states' parabolas cross 0.65 eV up, which is the classical barrier to capture without light. Any error in HSE06's gap passes into these energies. This capture is at the level (+1/0), 3.45 eV above the valence-band top and 0.34 eV below the conduction-band bottom. That isn't among the levels above, since the state at a charge of 0 misses being stable by 0.30 eV where it comes nearest. In that state the electron traps itself. 37% of its orbital is on one Ge, with 14% on one O and 14% on one N nearby. The Ge's 3 bonds to N, of 1.82 Å, lengthen by 0.06 Å, and its bond to O, of 1.93 Å, lengthens by 0.24 Å. The Ge moves 0.20 Å relative to those neighbours.", "With the Fermi level at the valence-band top, the formation energy is 2.17 eV at a charge of 0 and 13.66 eV at −3. By these runs those charges are never stable, and in a larger cell the defect may not keep −3.", "With the Fermi level less than 1.29 eV above the valence-band top its energy is below zero, so it would form until it had pushed the Fermi level back.", "Only the nearest neighbours are listed, so longer bonds may be left out. HSE06 often makes so wide a gap too narrow, by a few tenths of an eV or, in the widest, by over 2 eV, so levels may lie further from one edge or both than is given, and one just inside the true gap may be missed. The edges' error also passes into the formation energies of charged states, and of those with a shallow or localised carrier."]}, "run_times": {"this_property": ["Our DFT code, r²SCAN single point (28 atoms, 36 k-points): 20 s on 4 vCPUs (AMD EPYC).", "Our DFT code, HSE06 single point with band energies (28 atoms, 36 k-points, bands at 1 k-point): 1.8 min on 16 vCPUs (AMD EPYC).", "Our DFT code, r²SCAN single point with band energies (28 atoms, 80 k-points, bands at 4 k-points): 23 s on 4 vCPUs (AMD EPYC).", "Our DFT code, r²SCAN DFPT Γ-point phonons, permittivity and Born charges with their ground state (28 atoms, 80 k-points, further k-points of its own for the field's response): 2.8 min on 16 vCPUs (AMD EPYC).", "pydefect, finite-size charge corrections, 27 runs: 2 to 6 s each on 4 vCPUs (AMD EPYC), summing to 77 s.", "Its runs, timed or not, include those on the perfect crystal, and any on an element, but not those behind its hull of competing phases."]}}